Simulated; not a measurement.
{"formula": "Mg30NiCrO32", "space_group": "P4/mmm", "property": "magnetic ground state among collinear orders", "method": {"name": "r²SCAN+U (U = 2.4 eV on Ni and 1 eV on Cr)", "program": "dft", "known_error": "On oxides and halides with a U in our tests, it told rightly whether a magnet has a net moment or is an antiferromagnet in 158 of 184, missed measured ordered moments by 0.3 μB on average, and gave an order to 10 of 11 that really have none. Its competing phases and elements may have used any of our builds. Put on one zero, their energies agreed within 0.13 meV per atom in nine of ten, but about one magnetic run in fifty ended in another state."}, "notes": ["The moments are spins alone, and a site's is that within a sphere whose radius is about 0.4 of its atom's shortest bond.", "A label such as O1 counts that element's sites, in the structure's order.", "In our tests on oxides, the gap in r²SCAN with a U missed measured ones by 0.5 eV on average, and was about as often too wide as too narrow."], "caution": "Some of these results are doubtful; see the notes after them.", "structure": {"cell": {"a": 8.396, "c": 8.473}, "sites": [["Mg", "1a", 0, 0, 0], ["Mg", "1c", 0.5, 0.5, 0], ["Mg", "2e", 0, 0.5, 0.5], ["Mg", "2f", 0, 0.5, 0], ["Mg", "4j", 0.2498, 0.2498, 0], ["Mg", "4k", 0.249, 0.249, 0.5], ["Mg", "8s", 0.2497, 0, 0.2504], ["Mg", "8t", 0.2507, 0.5, 0.248], ["Ni", "1b", 0, 0, 0.5], ["Cr", "1d", 0.5, 0.5, 0.5], ["O", "2g", 0, 0, 0.2493], ["O", "2h", 0.5, 0.5, 0.2346], ["O", "4i", 0, 0.5, 0.2511], ["O", "4l", 0.2494, 0, 0], ["O", "4m", 0.2513, 0, 0.5], ["O", "4n", 0.2471, 0.5, 0], ["O", "4o", 0.2498, 0.5, 0.5], ["O", "8r", 0.2499, 0.2499, 0.2507]], "relaxed_in": "r²SCAN+U (U = 2.4 eV on Ni and 1 eV on Cr)", "starting_structure": "a calculated one from the Materials Project"}, "values": {"magnetic_order": "ferromagnetic", "kind_of_order_is_decided_in_this_method": false, "net_moment_μB_per_formula_unit": 6.0, "magnetisation_T": 0.12, "site_moments_μB": {"Ni": 1.69, "Cr": 3.17, "O1": 0.04, "O2": 0.05, "O5": 0.04}}, "ground_state": {"method": "r²SCAN+U", "program": "dft", "energy_above_hull_meV_per_atom": 31}, "notes_on_the_results": {"notes": ["The lowest orders that were compared lie within 1 meV per magnetic atom of each other, so in this method the crystal would order only below about 10 K, if at all, unless other pairs of spins couple more strongly.", "The lowest calculated mixture of competing phases rests on the fitted energy of Ni, with which that metal's compounds are usually off by 0.1 eV for each of its atoms, and seldom by over 0.3. Alloys and other metal-rich compounds of Ni are left out in r²SCAN+U, and one of them might lower the mixture.", "The magnetic order is undecided, since the lowest states are too close to rank with confidence. One of them has opposed spins and no net moment, and the values are for another.", "This is the lowest state found from six collinear starts. With the full k-points, and relaxed only where that promised a gain, the best other state, in which the share of pairs that are opposed is half of Cr–Ni at 5.94 Å and all of Ni–Ni at 8.47 Å, lies within 0.1 meV per Ni or Cr atom of it.", "The electrons with a U may settle in several states, and this is the lowest that a search found in this cell."]}}